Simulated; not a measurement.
{"formula": "BaBiCuSe3", "space_group": "P2_1/m", "property": "lattice thermal conductivity", "of": {"temperature_K": 300}, "method": {"name": "the phonons' Boltzmann equation with three-phonon, four-phonon and isotope scattering, and wave-like tunnelling between branches, on forces from r²SCAN+rVV10", "program": "The DFT code, phono3py 4.13 and FourPhonon 1.3, with our own scripts for the force constants", "known_error": "In our tests near 300 K, some in PBEsol, crystals that were too anharmonic for this method or had imaginary modes came out at 0.3 to 4 times the measured value."}, "notes": ["The crystal is taken as perfectly ordered, and any mixing of its elements on one kind of site, as in a solid solution, would usually lower the conductivity, and greatly if their masses differ widely.", "An element's sites are numbered in the order in which the structure lists them.", "Wavevectors q are in the reciprocal axes of the conventional cell.", "The vibrations are calculated without spin–orbit coupling, which can shift them with such heavy atoms.", "The remaining notes are on the crystal's structure and ground state.", "The ground state's two gaps alone don't show whether spin–orbit coupling has inverted the bands.", "r²SCAN+rVV10 puts Cu's and Ag's filled d levels too high, so such a compound's gap is typically 0.6 to 1.1 eV too narrow, and can close.", "With spin–orbit coupling a gap in r²SCAN+rVV10 is usually too narrow, unless the bands are inverted, so it needn't be nearer the real one than the gap without."], "caution": "Some of these results are doubtful; see the notes after them.", "values": {"conductivity_W_per_m_K": null}, "structure": {"cell": {"a": 8.942, "b": 4.189, "c": 9.164, "beta": 104.28}, "sites": [["Ba", "2e", 0.1844, 0.25, 0.2452], ["Bi", "2e", 0.6685, 0.25, 0.1574], ["Cu", "2e", 0.0721, 0.25, 0.5795], ["Se", "2e", 0.1084, 0.25, 0.8645], ["Se", "2e", 0.5568, 0.25, 0.8248], ["Se", "2e", 0.7912, 0.25, 0.4789]], "relaxed_in": "r²SCAN+rVV10", "starting_structure": "a calculated one from the Alexandria database"}, "ground_state": {"method": "r²SCAN+rVV10", "program": "dft", "energy_above_hull_meV_per_atom": 14, "magnetic_order": "none"}, "notes_on_the_results": {"notes": ["The conductivity isn't settled, since at 300 K the calculated widths of its phonons are on average 8.3% of their frequencies, and we trust this perturbation theory only up to 8%. The fitted force constants give no imaginary phonon.", "The solution itself came to 0.90 W/(m K), as a mean over directions. That and the figures below may be far off, and count as no values. In our tests, crystals that were too anharmonic mostly came out at 0.4 to 0.9 times their measured conductivities, but CuI at 4 times. The force constants were fitted to the forces in 118 randomly displaced supercells, with Born charges found by perturbation theory with r²SCAN.", "By direction, the solution came to 0.77 W/(m K) along a, 1.20 along b and 0.71 along c, and its principal values are 0.69, 0.82 and 1.20. The lowest lies 24° from c.", "The heat capacity is 1.46 MJ/(m³ K). In displacements as large as classical thermal motion's, the cubic forces are 24% of the harmonic ones. The strongest bonds set that figure, which says little of a loosely held atom. Over all the modes, most of which carry little heat, the phonons' widths are on average 8.3% of their frequencies. Four-phonon collisions make 11% of the scattering of those that carry the heat.", "Half of the heat is carried by phonons below 26 cm⁻¹, and nine tenths below 77, in a spectrum that reaches 193. Half is carried by free paths of over 21 nm, in modes that hold 0.50% of the heat capacity. Half is carried by phonons that are faster than 1.7 km/s, and half by those that live longer than 11 ps. These medians follow whichever modes still carry the heat, so more scattering can raise them.", "By frequency, in steps of 20 cm⁻¹ from zero, the shares of the heat are 33, 39, 15, 3, 3 and 4%, with 3% above 120. By branch, counted from the lowest at each wavevector, the first 6 carry 31, 21, 22, 4, 3 and 2%, and the other 30 together 16%.", "These are the 8 modes with the largest shares of the heat on this mesh of 735 wavevectors, each with its number of equivalent wavevectors, its frequency, speed and lifetime, and their joint share: branch 1 at q = (0, 1/15, 0), ×2, 9 cm⁻¹, 1.7 km/s, 120 ps, 3.3%; branch 3 at q = (1/7, 0, 0), ×2, 16 cm⁻¹, 2.9 km/s, 41 ps, 3.0%; branch 3 at q = (0, 1/15, 1/7), ×4, 26 cm⁻¹, 3.3 km/s, 18 ps, 3.0%; branch 1 at q = (1/7, 0, 0), ×2, 10 cm⁻¹, 1.7 km/s, 110 ps, 2.9%; branch 3 at q = (0, 1/15, 0), ×2, 20 cm⁻¹, 3.8 km/s, 22 ps, 2.7%; branch 2 at q = (1/7, 1/15, 0), ×4, 13 cm⁻¹, 1.8 km/s, 52 ps, 2.5%; branch 3 at q = (1/7, 0, −1/7), ×2, 21 cm⁻¹, 3.1 km/s, 29 ps, 2.5%; branch 1 at q = (0, 0, 1/7), ×2, 9 cm⁻¹, 1.6 km/s, 110 ps, 2.4%. The modes nearest Γ also stand for the longer waves that the mesh misses, so their shares, and those of the lowest frequencies, depend on the mesh.", "It would be 11% higher without four-phonon scattering, the same with one isotope of each element, and the same by relaxation times, which treat every collision as resisting the flow. Tunnelling between modes gives 21% of it, or 0.19 W/(m K), which is left out of the shares of the heat above. Our own correction for the longest sound waves, which phono3py's mesh samples poorly, gives 12% of the conductivity. In grains of 100 nm, whose walls scatter every phonon, it is 0.71 W/(m K), or 79% as much. That includes 0.19 W/(m K) of tunnelling, which was calculated again with the walls' scattering added to the modes' widths. Of the heat in those grains, tunnelling aside, half is carried below 31 cm⁻¹ and nine tenths below 98, and the lowest three branches carry 67%. With tunnelling, the conductivity within such a grain is 0.60 W/(m K) along a, 0.98 along b and 0.54 along c. Tunnelling isn't calculated again for the mean values without four-phonon scattering and with one isotope of each element, but is held at 0.19 W/(m K).", "By the fitted force constants, the lowest optical mode at Γ is 36 cm⁻¹, with 48% of its kinetic energy on Bi, 29% on Ba and 22% on Se (11% on Se1); and the lowest mode of the waves that double the cell, at q = (0, 0, 1/2), is 20 cm⁻¹, moving the atoms mostly along a, with 39% of its kinetic energy on Bi, 31% on Se (16% on Se1 and 15% on Se2) and 29% on Ba. Under 40 cm⁻¹ the fit can be off by tens of cm⁻¹, and can hide a weak instability. A mode can be low because its atoms are heavy, so these shares needn't show which atom is held most loosely.", "At 300 K its phonons are strongly damped. Heat then also shifts their frequencies, which is left out, and can change the value by a third or more.", "A separate calculation of its harmonic spectrum, by frozen waves, found no imaginary mode at its own wavevectors.", "The remaining notes are on the crystal's structure and ground state.", "The crystal lies 14 meV per atom above another structure of this formula, one built by analogy with a form of BaLaCuSe₃, in space group Pnma."]}, "run_times": {"this_property": ["Drawing of randomly displaced supercells: 1 s on 4 vCPUs (Intel Xeon).", "r²SCAN+rVV10 single point, 122 runs: from 6 s (48 atoms, 4 k-points) to 1.7 min (60 atoms, 18 k-points) on 16 vCPUs, summing to 41 min.", "r²SCAN DFPT permittivity and Born charges with their ground state (12 atoms, 72 k-points, 275-point k-mesh for the density and further k-points of its own for the field's response): 5.5 min on 16 vCPUs (Intel Xeon).", "phono3py and FourPhonon, phonon Boltzmann transport with three-phonon scattering and randomly sampled four-phonon processes, after a fit of force constants to given forces (12 atoms, 735 three-phonon q-points): 5.1 min on 16 vCPUs (AMD EPYC).", "Together these used 14 vCPU-hours."]}}